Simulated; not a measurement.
{"series": "B in place of Si at the grain boundaries of NiSi (MnP type)", "what_changes": "the boundary", "about": "These values are gathered from the members' own records, and the series may have further members that aren't given here. A pair of members is compared in the methods that have both. The methods disagree on it if two put it in opposite orders, each by more than any stated margin, and it's otherwise too close to tell if one is within that margin. Signs are counted likewise. A percentage is null where the mean size is within the margin. Agreement between methods doesn't show that they're right.", "quantities": [{"quantity": "segregation energy, in eV: the guest's lowest form at the boundary less its lowest in the bulk, so negative where it's bound", "methods_and_checks": ["r²SCAN relaxations, from a learned potential's search, with the other methods as single points on those structures, scaled to their own lattices. They're at 0 K, with one guest in a small periodic cell. A guest is kept to its named sort of site, in the bulk too, though it may prefer another. In our tests on 6 cases in conducting compounds, twice the area moved the lowest segregation energy by 0.03 eV on average (3% of the mean size, and at most 0.05 eV), and the change in the work of separation by 0.02 eV on average (2% of the mean size, and at most 0.03 eV). Harder searches on other potentials found a form over 0.05 eV lower, in the bulk or at the boundary, in 1 of 20 random cases, and on the faces in 1 of 20. The wider cells were of NiAl, RuAl and TiN, the searches were in those, ZrN and TaN, and neither had a silicide or an antisite. Too few measurements could be compared to pass or fail our segregation energies in conducting compounds. Against the only one, a loosely measured free energy in NiAl, r²SCAN bound the guest too strongly, by 438% of the measured size."], "members": [{"member": "(011) twin boundary", "r²SCAN": -0.19, "PBEsol": -0.2, "RPBE": -0.18}, {"member": "(101) twin boundary", "r²SCAN": -0.17, "PBEsol": -0.19, "RPBE": -0.17}, {"member": "(110) twin boundary", "r²SCAN": -0.39, "PBEsol": -0.4, "RPBE": -0.33}, {"member": "(111) twin boundary", "r²SCAN": -0.51, "PBEsol": -0.56, "RPBE": -0.5}], "agreement": {"margin": 0.05, "all methods": {"on_each_member's_sign": {"agree": 4, "disagree": 0}, "on_each_pair's_order": {"agree": 5, "disagree": 0, "too_close_to_tell": 1}}, "PBEsol against r²SCAN": {"on_each_member's_sign": {"agree": 4, "disagree": 0}, "on_each_pair's_order": {"agree": 5, "disagree": 0, "too_close_to_tell": 1}, "mean_difference": -0.0225, "mean_absolute_difference_as_percent_of_the_mean_size": 7.1, "mean_absolute_difference_in_changes_between_members_as_percent_of_their_mean_size": 10.7}, "RPBE against r²SCAN": {"on_each_member's_sign": {"agree": 4, "disagree": 0}, "on_each_pair's_order": {"agree": 5, "disagree": 0, "too_close_to_tell": 1}, "mean_difference": 0.02, "mean_absolute_difference_as_percent_of_the_mean_size": 6.3, "mean_absolute_difference_in_changes_between_members_as_percent_of_their_mean_size": 14.8}}}, {"quantity": "change in the ideal work of separation, in eV for each guest, when the boundary is parted into two free faces, with the guest in its lowest form on or just under either face", "methods_and_checks": ["r²SCAN relaxations, from a learned potential's search, with the other methods as single points on those structures, scaled to their own lattices. They're at 0 K, with one guest in a small periodic cell. A guest is kept to its named sort of site, in the bulk too, though it may prefer another. In our tests on 6 cases in conducting compounds, twice the area moved the lowest segregation energy by 0.03 eV on average (3% of the mean size, and at most 0.05 eV), and the change in the work of separation by 0.02 eV on average (2% of the mean size, and at most 0.03 eV). Harder searches on other potentials found a form over 0.05 eV lower, in the bulk or at the boundary, in 1 of 20 random cases, and on the faces in 1 of 20. The wider cells were of NiAl, RuAl and TiN, the searches were in those, ZrN and TaN, and neither had a silicide or an antisite. Too few measurements could be compared to pass or fail our changes to cohesion in conducting compounds. r²SCAN had the right sign for 0 of 2 guests that mechanical tests find to strengthen NiAl's boundaries, or for 2 of 2 with the guest left where the cut finds it. No other compound was checked."], "members": [{"member": "(011) twin boundary", "r²SCAN": -0.6, "PBEsol": -0.55, "RPBE": -0.61}, {"member": "(101) twin boundary", "note": "So its faces are metastable, and the value of a guest that disturbs them is unsure by up to about 1.3 eV.", "r²SCAN": -0.6, "PBEsol": -0.58, "RPBE": -0.56}, {"member": "(110) twin boundary", "note": "So its faces are metastable, and the value of a guest that disturbs them is unsure by up to about 0.3 eV.", "r²SCAN": -0.28, "PBEsol": -0.28, "RPBE": -0.3}, {"member": "(111) twin boundary", "r²SCAN": -0.07, "PBEsol": 0.0, "RPBE": -0.1}], "agreement": {"margin": 0.05, "all methods": {"on_each_member's_sign": {"agree": 3, "disagree": 0, "too_close_to_tell": 1}, "on_each_pair's_order": {"agree": 5, "disagree": 0, "too_close_to_tell": 1}}, "PBEsol against r²SCAN": {"on_each_member's_sign": {"agree": 3, "disagree": 0, "too_close_to_tell": 1}, "on_each_pair's_order": {"agree": 5, "disagree": 0, "too_close_to_tell": 1}, "mean_difference": 0.035, "mean_absolute_difference_as_percent_of_the_mean_size": 9.0, "mean_absolute_difference_in_changes_between_members_as_percent_of_their_mean_size": 12.6}, "RPBE against r²SCAN": {"on_each_member's_sign": {"agree": 4, "disagree": 0}, "on_each_pair's_order": {"agree": 5, "disagree": 0, "too_close_to_tell": 1}, "mean_difference": -0.005, "mean_absolute_difference_as_percent_of_the_mean_size": 6.5, "mean_absolute_difference_in_changes_between_members_as_percent_of_their_mean_size": 11.5}}}]}